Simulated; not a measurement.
{"formula": "Sm2Fe15Al2", "space_group": "R-3m", "property": "Bader charges", "method": {"name": "r²SCAN, with Bader's analysis of the density", "program": "our DFT code", "known_error": "In our tests on ten compounds of lanthanides with 4f in the core, our DFT code's charge on the lanthanide was 0.03 to 0.08 e higher than VASP's, and no other element's differed by more."}, "notes": ["Sites are numbered by element in the order of the structure's list, and are given only where an element's atoms differ by 0.05 e or more.", "A Bader charge is not an oxidation state: in a salt it's usually smaller, and in an alloy it also counts how the atoms share the space.", "Our own script averages the atoms' charges, and gives any maximum of the density on a bond between two like atoms of a non-metal or metalloid to those atoms.", "Electrons between the atoms, as in an electride, count as an atom's unless the density has a maximum there.", "The remaining notes are on the crystal's structure and ground state.", "Sm is calculated as trivalent, with its 4f electrons held in the core, so their moment and levels are left out. Its PAW file is pslibrary's, regenerated with an added f projector that was set by agreement with VASP.", "r²SCAN puts the magnetic metals Cr, Fe and Co too low in energy beside many of their compounds, so one that has been made can seem unstable, most of all where that element is among its competing phases.", "r²SCAN can give a metal moments that are too large, or that the real one lacks, and can choose the wrong order."], "values": {"mean_charges_e": {"Sm": 1.45, "Fe": -0.31, "Al": 0.9}, "charges_of_unlike_sites_e": {"Fe1": -0.54, "Fe2": -0.2, "Fe3": -0.31}, "mean_basin_volumes_Å3": {"Sm": 17.6, "Fe": 14.2, "Al": 10.7}}, "structure": {"cell": {"a": 8.627, "c": 12.576}, "sites": [["Sm", "6c", 0, 0, 0.3472], ["Fe", "9d", 0.5, 0, 0.5], ["Fe", "18f", 0.2922, 0, 0], ["Fe", "18h", 0.1662, 0.8338, 0.1762], ["Al", "6c", 0, 0, 0.1028]], "relaxed_in": "r²SCAN", "starting_structure": "a calculated one from the Materials Project"}, "ground_state": {"method": "r²SCAN", "program": "our DFT code", "energy_above_hull_meV_per_atom": 82, "magnetic_order_without_4f_moments": "ferromagnetic"}, "run_times": {"this_property": ["Our DFT code, r²SCAN single point with Bader charges (19 atoms, 400 k-points, spin-polarised): 69 s on 16 vCPUs (AMD EPYC)."]}}